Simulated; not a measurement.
{"formula": "KNaGe2Br6", "space_group": "C2/c", "property": "Bader charges", "method": {"name": "r²SCAN+rVV10, with Bader's analysis of the density", "program": "our DFT code", "known_error": "In our tests on over 100 crystals, our DFT code's and VASP's mean charges of an element differed by 0.01 e in the median, and by about 0.3 e at most, in perchlorates, where our DFT code's match a calculation with all the electrons."}, "notes": ["A Bader charge is not an oxidation state: in a salt it's usually smaller, and in an alloy it also counts how the atoms share the space.", "Our own script averages the atoms' charges, and gives any maximum of the density on a bond between two like atoms of a non-metal or metalloid to those atoms.", "The remaining notes are on the crystal's structure and ground state.", "The gap of a halide in r²SCAN+rVV10 is typically 25 to 35% too narrow, by our tests."], "caution": "The crystal's structure or ground state is in some doubt; see the notes after the results.", "structure": {"cell": {"a": 13.448, "b": 11.96, "c": 8.353, "beta": 114.28}, "sites": [["K", "4e", 0, 0.0172, 0.25], ["Na", "4e", 0, 0.6769, 0.25], ["Ge", "8f", 0.1442, 0.3375, 0.2479], ["Br", "8f", 0.1528, 0.1734, 0.596], ["Br", "8f", 0.1436, 0.479, 1.0262], ["Br", "8f", 0.1358, 0.1684, 0.0585]], "relaxed_in": "r²SCAN+rVV10", "starting_structure": "a calculated one from the Alexandria database"}, "values": {"mean_charges_e": {"K": 0.86, "Na": 0.89, "Ge": 0.95, "Br": -0.61}, "mean_basin_volumes_Å3": {"K": 22.1, "Na": 11.1, "Ge": 21.5, "Br": 38.3}}, "ground_state": {"method": "r²SCAN+rVV10", "program": "our DFT code", "energy_above_hull_meV_per_atom": 48, "magnetic_order": "none"}, "notes_on_the_results": {"notes": ["The remaining notes are on the crystal's structure and ground state.", "The crystal's relaxation moved far from the starting structure."]}, "run_times": {"this_property": ["Our DFT code, r²SCAN+rVV10 single point with Bader charges (20 atoms, 75 k-points): 18 s on 16 vCPUs (Intel Xeon)."]}}